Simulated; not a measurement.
{"material": "amorphous Zr₅₀Cu₅₀", "nominal_atomic_percent": {"Cu": 50, "Zr": 50}, "how_its_cells_were_made": "The learned potential PET-MAD-S 1.6 cooled 6 melts of about 100 atoms (starting temperature 1700 to 1900 K) at 13 to 15 K/ps, with its pressure corrected to DFT's, to 45% of their starting temperature, and then to 300 K in a few ps. VASP, in r²SCAN at one k-point, without spin, then relaxed each glass's atoms and volume at 0 K. So fast a quench leaves more disorder than a real glass has, and the composition may really crystallise or unmix.", "cell": "Number 5 of 6. One cell's values scatter about the glass's.", "atoms_in_the_cell": {"Cu": 50, "Zr": 50}, "structure": {"method": "A learned potential's quench, relaxed in r²SCAN by VASP.", "cubic_cell_side_angstrom": 12.031, "positions_angstrom": {"Cu": [[9.49, 7.47, 9.51], [10.26, 11.32, 8.37], [1.81, 6.22, 10.57], [4.11, 0.86, 3.64], [6.68, 11.98, 10.78], [0.82, 1.7, 11.34], [3.97, 8.33, 0.92], [0.22, 1.13, 1.58], [4.86, 1.67, 10.94], [11.35, 4.69, 5.71], [7.55, 10.76, 7.57], [9.7, 9.3, 4.2], [2.81, 8.22, 3.22], [10.1, 2.26, 1.88], [3.14, 6.92, 5.43], [3.5, 4.4, 4.63], [6.48, 1.23, 4.0], [5.93, 9.8, 9.36], [9.3, 4.59, 0.8], [8.95, 1.16, 3.94], [3.29, 3.18, 8.23], [7.43, 9.07, 5.58], [7.04, 7.57, 9.97], [10.92, 6.61, 1.96], [3.87, 5.47, 8.97], [2.05, 8.74, 11.09], [5.08, 5.86, 0.76], [0.68, 7.24, 5.83], [1.38, 11.22, 10.7], [2.2, 2.66, 3.6], [0.75, 11.45, 8.14], [10.18, 1.1, 6.74], [6.52, 5.93, 8.06], [10.63, 6.87, 4.62], [7.92, 3.73, 7.42], [9.27, 3.13, 5.51], [7.03, 5.05, 2.25], [11.65, 1.29, 9.17], [11.86, 8.6, 0.48], [7.75, 2.7, 2.42], [6.42, 6.76, 5.62], [7.61, 8.2, 7.84], [5.18, 8.63, 4.45], [5.97, 5.39, 10.51], [4.66, 5.24, 6.62], [8.83, 11.23, 5.47], [2.89, 4.51, 1.95], [6.16, 7.98, 2.06], [0.46, 9.23, 7.19], [2.97, 12.0, 6.71]], "Zr": [[2.61, 9.62, 5.55], [8.57, 4.84, 9.77], [9.77, 4.55, 3.34], [6.57, 9.68, 0.16], [1.79, 6.83, 1.08], [9.92, 8.96, 6.86], [1.51, 10.36, 1.26], [4.47, 2.25, 5.97], [7.43, 10.53, 3.18], [9.45, 9.22, 1.04], [8.89, 6.02, 6.46], [1.93, 4.84, 6.83], [10.37, 2.82, 11.24], [10.56, 3.38, 7.88], [11.52, 2.26, 4.22], [10.93, 11.66, 11.45], [4.01, 10.87, 11.32], [8.54, 0.29, 0.88], [10.71, 11.34, 2.73], [2.09, 7.49, 8.31], [5.31, 0.3, 8.46], [4.26, 10.39, 2.53], [6.77, 4.19, 4.96], [5.8, 3.36, 8.77], [2.81, 1.27, 1.05], [7.46, 1.28, 6.57], [11.76, 9.19, 9.77], [3.06, 10.12, 8.69], [7.8, 6.66, 0.23], [1.67, 0.01, 3.8], [1.26, 1.89, 6.53], [8.14, 7.26, 3.56], [0.92, 3.92, 9.73], [5.45, 11.17, 5.53], [11.64, 11.29, 5.65], [0.4, 3.89, 1.18], [7.01, 3.21, 11.87], [2.55, 1.13, 9.47], [11.1, 6.19, 11.31], [3.64, 4.07, 11.36], [4.66, 6.24, 3.31], [4.97, 3.16, 2.54], [4.47, 7.63, 10.47], [8.52, 1.38, 9.47], [4.97, 8.25, 7.22], [11.44, 6.33, 8.1], [5.77, 0.56, 1.27], [8.62, 9.93, 10.0], [0.18, 8.68, 3.45], [1.03, 5.39, 3.81]]}}, "density": {"method": "The volume that VASP's r²SCAN gave after the learned potential's quench.", "known_error": "Against 31 measured amorphous metals it was 3% high on average, and its root-mean-square error in a change was 9%.", "g_per_cm3": 7.38}, "resistivity": {"method": "Calculated by the Kubo–Greenwood formula, in r²SCAN without spin, by our plane-wave PAW DFT code, at 500 eV on a shifted 3×3×3 mesh. The formula's delta function is broadened to a half-width of 0.1 eV at 1/e of its height. The conductivity is averaged over the axes. The structure is VASP's relaxed one, with no thermal motion, so the temperature enters only by the Fermi function. Spin–orbit coupling, localisation beyond the cell, and a real sample's impurities, voids and surfaces are left out.", "known_error": "It narrowly missed our bar on 93 measured amorphous metals with under 40% of Mn, Fe and Co. It was about 10% low on average, and the root-mean-square error of the logarithm was 26% (32% among films), against 53% for one constant. By a split made afterwards, the 71 that are based on transition metals give 21% against 28%, with 83% of clearly different pairs in the right order, where our bar is 85%. All ten that measure over 300 µΩ cm came out at 0.4 to 0.7 of that. Only one of the 93 held nitrogen, and none was a boride or phosphide of an early transition metal.", "at_300_k_microohm_cm": 167.0, "at_other_broadenings_microohm_cm": {"0.05 eV": 173.0, "0.2 eV": 163.0, "0.4 eV": 159.0}, "notes_on_the_results": {"cautions": ["Among the checked alloys that were calculated at 100 to 200 µΩ cm, one constant did as well as this method (22%), so a small difference from another such alloy may not be real."]}}, "density_of_states": {"method": "Our sums over the same levels, in r²SCAN without spin, by our plane-wave PAW DFT code, each broadened by exp(−x²/s²) with s = 0.15 eV, and counting both spins.", "known_error": "It wasn't checked against measurements. A measured Sommerfeld coefficient is larger than the bare one, by the electrons' coupling to vibrations and spins.", "at_the_fermi_level_per_ev_and_atom": 0.81}, "run_times": ["r²SCAN ground state and Kubo–Greenwood sums in our DFT code (100 atoms): 331 s on 16 vCPUs (AMD EPYC)."]}